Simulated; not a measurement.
{"material": "amorphous Al₀.₈Hf₀.₂O₁.₆ on monolayer WSe₂", "family": "amorphous insulators on monolayer channels", "design": {"channel": "WSe2", "host": "Al", "guest": "Hf", "share": 0.2, "nitrogen": 0}, "what": "one periodic stack of amorphous Al₀.₈Hf₀.₂O₁.₆ and monolayer WSe₂, with two interfaces", "formula": "Al44Hf11W12H8O92Se24", "method": "A stack is periodic, with one perfect trigonal prismatic sheet of 12 formula units between the two faces of a film of the insulator. The film was melted and quenched alone by the learned potential PET-MAD, with every mass set to 25 u, and four hydrogens on each face, which extra anions balance (two H₂O in an oxide). Restraints kept it within 21 Å, the anions apart, and each hydrogen on an anion near its face. That potential, with D3's dispersion, laid the sheet on the film and set the stack's height. Then r²SCAN+rVV10 relaxed its atoms for up to about eight steps at Γ, and r²SCAN at one other k-point lined up the sheet and the film's middle by the potentials at their atoms. The insulator's edges are medians over 6 cells of the glass alone, which PET-MAD quenched and r²SCAN relaxed. They are from PBE0 with 1/ε∞ of exact exchange, in one snapshot of PET-MAD's zero-point and 300 K vibrations. The sheet is cut from the 2H crystal, as r²SCAN+rVV10 relaxes that. Its edges are the free sheet's in HSE06, each moved as spin–orbit coupling moves r²SCAN's. The code is our DFT code, but for the crystal, the spin–orbit shifts and the glass's ε∞, which are VASP's.", "check_against_measurements": {"summary": "This method failed its check, against 20 barriers for holes by photoemission on MoS₂ and WS₂ of one or more layers. A change of insulator was 1.31 eV off (root mean square), where 0.5 was allowed and predicting no change gives 1.28. The values were 1.0 eV off, and the worst, one each of TiO₂ and ZnO, 2.5 eV. Three changes of channel on silica were 0.95 eV off, against 0.57. Six conduction edges by internal photoemission were from 0.4 eV too low to 1.4 eV too high. These figures are from before hydrogen was tethered to the anions in the melt. The channel's gap, which the barrier for electrons subtracts, is unchecked, as are the density, the permittivity and the bonds.", "properties": {}}, "caveats": ["The barriers rest on the dipoles of the film's faces, which the potential and the assumed amount of hydrogen set, and the standard errors leave that out. The potential feels no long-range field, and nothing keeps a film unpolarised. So a stack's barriers are for the film's middle, between faces whose own can differ by 2 eV. An insulator that is grown on a sheet may meet it quite differently, and its screening of the sheet's gap isn't included.", "A stack has a gap if r²SCAN gives it over 0.3 eV at its one k-point. The others are averaged in, and the mean is unsound if they are the majority.", "By our own rule, a cell is partly crystallised if its cations' strongest Bragg peak is over half a perfect crystal's. Glassy ones have 0.15 to 0.4 of it, and some lie between.", "The hybrid's gaps of these glasses can miss those of real films by about 2 eV either way. Silica's is 9.9 eV against a measured 8.9 (Afanas'ev and Stesmans, 2000).", "The quick quench leaves defects in some films, such as molecules of water, or silicon with under four anions."], "this_stack": {"electron_barrier_ev": 1.459, "hole_barrier_ev": 3.854, "r2scan_gap_at_one_k_point_ev": 2.256}, "mean_of_all_stacks": {"electron_barrier_ev": 1.613, "hole_barrier_ev": 3.702, "percent_with_a_gap": 100.0}, "partly_crystallised": false, "strongest_bragg_peak_of_the_cations": 0.222, "closest_pair_across_without_hydrogen": {"atoms": "Se–O", "angstrom": 2.97}, "hydrogens_on_no_anion": 0, "oxygens_with_two_or_more_hydrogens": 0, "quench_ps": 14.7, "structure_from_learned_potential": {"lattice_angstrom": [[11.424, 0.0, 0.0], [-5.712, 9.894, 0.0], [0.0, 0.0, 27.544]], "sites_fractional": [["W", 0.1808, 0.6879, 0.0538], ["Se", 0.8482, 0.3559, 0.9944], ["Se", 0.8479, 0.3552, 0.1145], ["W", 0.3486, 0.0238, 0.053], ["Se", 0.0141, 0.6881, 0.994], ["Se", 0.0151, 0.6896, 0.1142], ["W", 0.1811, 0.189, 0.0536], ["Se", 0.8473, 0.8564, 0.9946], ["Se", 0.8478, 0.8558, 0.1141], ["W", 0.3471, 0.5217, 0.054], ["Se", 0.0139, 0.1886, 0.9933], ["Se", 0.0154, 0.1891, 0.1146], ["W", 0.5152, 0.8558, 0.0535], ["Se", 0.1808, 0.5215, 0.9934], ["Se", 0.181, 0.5223, 0.1145], ["W", 0.5135, 0.3544, 0.0542], ["Se", 0.1804, 0.0218, 0.9929], ["Se", 0.1824, 0.0229, 0.1134], ["W", 0.6802, 0.6884, 0.0543], ["Se", 0.3482, 0.3556, 0.9934], ["Se", 0.3469, 0.355, 0.1145], ["W", 0.8476, 0.0236, 0.0543], ["Se", 0.5146, 0.6882, 0.9936], ["Se", 0.5134, 0.6888, 0.1143], ["W", 0.6806, 0.1883, 0.054], ["Se", 0.3476, 0.8548, 0.9932], ["Se", 0.3481, 0.8569, 0.1129], ["W", 0.8474, 0.5219, 0.0544], ["Se", 0.5158, 0.19, 0.9929], ["Se", 0.5137, 0.1881, 0.1143], ["W", 0.0149, 0.8561, 0.0538], ["Se", 0.6807, 0.5212, 0.9945], ["Se", 0.6803, 0.5218, 0.1147], ["W", 0.015, 0.355, 0.0541], ["Se", 0.6817, 0.0227, 0.9934], ["Se", 0.6801, 0.0217, 0.1146], ["O", 0.8156, 0.3211, 0.8754], ["Al", 0.2234, 0.9534, 0.7288], ["Al", 0.096, 0.795, 0.428], ["Al", 0.6815, 0.1774, 0.8355], ["Al", 0.8752, 0.3826, 0.4192], ["Al", 0.6859, 0.5162, 0.7826], ["Hf", 0.1156, 0.4709, 0.7217], ["Al", 0.4507, 0.0681, 0.2997], ["O", 0.4181, 0.2911, 0.662], ["Al", 0.605, 0.6348, 0.6487], ["O", 0.2894, 0.7118, 0.2182], ["O", 0.1547, 0.7229, 0.4717], ["Hf", 0.7011, 0.0216, 0.4309], ["Al", 0.6177, 0.9107, 0.7063], ["O", 0.9046, 0.4552, 0.6031], ["O", 0.9812, 0.0472, 0.4133], ["O", 0.4511, 0.4369, 0.482], ["Hf", 0.1615, 0.2023, 0.7529], ["O", 0.3031, 0.5202, 0.7348], ["O", 0.3778, 0.7906, 0.5154], ["O", 0.9158, 0.6354, 0.5426], ["O", 0.9391, 0.7735, 0.457], ["O", 0.9827, 0.7406, 0.6385], ["O", 0.0866, 0.1047, 0.824], ["Al", 0.7687, 0.3533, 0.3161], ["Al", 0.7138, 0.0366, 0.5972], ["Al", 0.0144, 0.2376, 0.635], ["O", 0.262, 0.9286, 0.6685], ["O", 0.7047, 0.6294, 0.5091], ["O", 0.4515, 0.894, 0.7158], ["O", 0.6357, 0.1576, 0.4532], ["Al", 0.3221, 0.7431, 0.4525], ["O", 0.621, 0.254, 0.6529], ["O", 0.4043, 0.0525, 0.504], ["O", 0.1491, 0.5834, 0.5595], ["O", 0.2344, 0.7946, 0.3876], ["O", 0.3548, 0.7577, 0.6209], ["Hf", 0.5336, 0.518, 0.5482], ["O", 0.2289, 0.1725, 0.5043], ["O", 0.1795, 0.831, 0.5623], ["Al", 0.3193, 0.1154, 0.4679], ["Al", 0.8736, 0.9455, 0.3582], ["Al", 0.5933, 0.1537, 0.5154], ["O", 0.8194, 0.6419, 0.7478], ["O", 0.1204, 0.3407, 0.3613], ["O", 0.6121, 0.7615, 0.6838], ["Al", 0.9138, 0.6669, 0.8608], ["O", 0.8703, 0.4788, 0.4654], ["O", 0.7437, 0.9107, 0.4712], ["O", 0.9778, 0.9674, 0.5206], ["O", 0.757, 0.0039, 0.3669], ["O", 0.1827, 0.5935, 0.3125], ["Al", 0.804, 0.64, 0.3725], ["O", 0.5771, 0.8121, 0.7688], ["O", 0.3022, 0.4591, 0.5456], ["O", 0.1159, 0.7861, 0.7449], ["O", 0.651, 0.056, 0.5414], ["Al", 0.4649, 0.218, 0.7867], ["Al", 0.0526, 0.4233, 0.327], ["O", 0.174, 0.9758, 0.4411], ["O", 0.0201, 0.5403, 0.7674], ["O", 0.4155, 0.45, 0.382], ["O", 0.4266, 0.01, 0.5977], ["O", 0.6955, 0.533, 0.419], ["Al", 0.1452, 0.8834, 0.6195], ["O", 0.2948, 0.7867, 0.8076], ["Hf", 0.9566, 0.6432, 0.7082], ["O", 0.5494, 0.2148, 0.8378], ["O", 0.3722, 0.0451, 0.7633], ["Al", 0.4289, 0.9204, 0.7789], ["O", 0.6189, 0.2106, 0.2826], ["O", 0.6052, 0.9798, 0.6475], ["O", 0.1037, 0.219, 0.5849], ["Hf", 0.3604, 0.6536, 0.5678], ["O", 0.9982, 0.4906, 0.3752], ["O", 0.4543, 0.2472, 0.4307], ["O", 0.7809, 0.9295, 0.5884], ["O", 0.4061, 0.8887, 0.3046], ["Hf", 0.5054, 0.6238, 0.7468], ["O", 0.139, 0.4183, 0.6385], ["O", 0.4834, 0.8816, 0.4215], ["O", 0.3991, 0.3189, 0.573], ["O", 0.565, 0.5574, 0.799], ["O", 0.1785, 0.3264, 0.4469], ["Al", 0.4195, 0.9116, 0.6535], ["Al", 0.7157, 0.9548, 0.7992], ["O", 0.6019, 0.3523, 0.7517], ["Hf", 0.4664, 0.2006, 0.6051], ["O", 0.4419, 0.5479, 0.6188], ["O", 0.5523, 0.7052, 0.5456], ["Al", 0.2764, 0.3473, 0.4982], ["Al", 0.0827, 0.675, 0.5304], ["O", 0.1334, 0.2254, 0.6789], ["Al", 0.864, 0.2203, 0.7472], ["O", 0.7885, 0.5194, 0.8303], ["Al", 0.5996, 0.3853, 0.6894], ["Al", 0.9929, 0.9296, 0.8004], ["O", 0.0423, 0.91, 0.2152], ["O", 0.8425, 0.6998, 0.91], ["O", 0.0098, 0.9972, 0.3176], ["Al", 0.2622, 0.7423, 0.2756], ["O", 0.9843, 0.7087, 0.3771], ["O", 0.8481, 0.1966, 0.6188], ["Al", 0.3518, 0.9144, 0.5452], ["O", 0.041, 0.2886, 0.762], ["Al", 0.4043, 0.8973, 0.37], ["O", 0.7648, 0.047, 0.7375], ["O", 0.8885, 0.2322, 0.4279], ["Al", 0.5696, 0.2062, 0.4056], ["O", 0.7859, 0.4888, 0.6685], ["O", 0.7858, 0.0858, 0.8471], ["Al", 0.8504, 0.5867, 0.6054], ["Hf", 0.1159, 0.9436, 0.2796], ["O", 0.0999, 0.0033, 0.7435], ["O", 0.296, 0.5976, 0.4266], ["O", 0.0304, 0.8123, 0.8279], ["O", 0.8322, 0.8976, 0.8024], ["Hf", 0.7596, 0.8282, 0.5302], ["Hf", 0.2918, 0.3463, 0.6263], ["Al", 0.0094, 0.9532, 0.4588], ["O", 0.3132, 0.0703, 0.2775], ["Al", 0.8261, 0.5997, 0.4808], ["Al", 0.2737, 0.4537, 0.3992], ["O", 0.9093, 0.3261, 0.6953], ["O", 0.3382, 0.2641, 0.7768], ["Al", 0.0954, 0.6639, 0.3495], ["O", 0.4731, 0.0764, 0.364], ["Al", 0.0335, 0.2244, 0.4116], ["O", 0.5746, 0.5282, 0.698], ["Al", 0.1143, 0.0896, 0.5553], ["O", 0.6004, 0.2822, 0.5513], ["O", 0.7861, 0.773, 0.3572], ["O", 0.8045, 0.2897, 0.7895], ["O", 0.585, 0.0123, 0.8078], ["O", 0.1925, 0.0476, 0.6], ["Al", 0.8025, 0.3259, 0.6463], ["Al", 0.0769, 0.5224, 0.6162], ["Al", 0.8944, 0.4443, 0.8241], ["O", 0.9065, 0.3529, 0.2922], ["O", 0.1287, 0.7752, 0.2944], ["O", 0.0255, 0.5987, 0.8549], ["O", 0.0957, 0.5957, 0.6739], ["Al", 0.5165, 0.4359, 0.4242], ["O", 0.6944, 0.5989, 0.6031], ["O", 0.7687, 0.5151, 0.3183], ["O", 0.7249, 0.3131, 0.3773], ["Al", 0.1239, 0.7183, 0.8051], ["H", 0.7696, 0.5599, 0.2885], ["H", 0.3259, 0.7744, 0.1916], ["H", 0.6551, 0.2018, 0.2519], ["H", 0.9769, 0.9196, 0.1961], ["H", 0.876, 0.1224, 0.8594], ["H", 0.1672, 0.1305, 0.8427], ["H", 0.7885, 0.3543, 0.9028], ["H", 0.754, 0.6856, 0.9033]]}, "structure_after_r2scan": {"lattice_angstrom": [[11.424, 0.0, 0.0], [-5.712, 9.894, 0.0], [0.0, 0.0, 27.544]], "sites_fractional": [["W", 0.1884, 0.7218, 0.0536], ["Se", 0.8553, 0.3908, 0.9938], ["Se", 0.8559, 0.3899, 0.1141], ["W", 0.3559, 0.0573, 0.0533], ["Se", 0.0228, 0.7226, 0.993], ["Se", 0.0231, 0.7233, 0.1145], ["W", 0.1884, 0.2227, 0.0533], ["Se", 0.8554, 0.8901, 0.9933], ["Se", 0.856, 0.8901, 0.1139], ["W", 0.3552, 0.5564, 0.0535], ["Se", 0.0218, 0.2228, 0.9926], ["Se", 0.0227, 0.2234, 0.1142], ["W", 0.5232, 0.8898, 0.0533], ["Se", 0.1889, 0.5562, 0.9925], ["Se", 0.1884, 0.5552, 0.1141], ["W", 0.5217, 0.3889, 0.0544], ["Se", 0.1889, 0.0562, 0.9925], ["Se", 0.1896, 0.0571, 0.1138], ["W", 0.6882, 0.7224, 0.0538], ["Se", 0.3562, 0.3897, 0.9931], ["Se", 0.3542, 0.3893, 0.1143], ["W", 0.8557, 0.0573, 0.0536], ["Se", 0.5225, 0.7228, 0.9927], ["Se", 0.5215, 0.7228, 0.1142], ["W", 0.688, 0.2225, 0.0538], ["Se", 0.3555, 0.8895, 0.9929], ["Se", 0.3561, 0.8904, 0.1133], ["W", 0.8557, 0.5577, 0.054], ["Se", 0.5225, 0.2239, 0.9929], ["Se", 0.5218, 0.2221, 0.1147], ["W", 0.023, 0.8895, 0.0534], ["Se", 0.687, 0.5545, 0.9939], ["Se", 0.6887, 0.5565, 0.1148], ["W", 0.023, 0.3897, 0.0534], ["Se", 0.6892, 0.057, 0.9927], ["Se", 0.6887, 0.0562, 0.1143], ["O", 0.8159, 0.3124, 0.8759], ["Al", 0.2237, 0.9468, 0.7287], ["Al", 0.0931, 0.786, 0.4287], ["Al", 0.6811, 0.1704, 0.8358], ["Al", 0.8732, 0.3733, 0.419], ["Al", 0.6839, 0.5068, 0.7836], ["Hf", 0.1138, 0.4628, 0.7219], ["Al", 0.4459, 0.0597, 0.3002], ["O", 0.4139, 0.2813, 0.6631], ["Al", 0.6041, 0.6283, 0.6486], ["O", 0.2831, 0.7177, 0.2167], ["O", 0.1517, 0.7133, 0.4722], ["Hf", 0.6993, 0.0119, 0.4333], ["Al", 0.6173, 0.9034, 0.7062], ["O", 0.902, 0.4464, 0.6031], ["O", 0.9802, 0.0391, 0.4139], ["O", 0.4482, 0.4271, 0.482], ["Hf", 0.1606, 0.1954, 0.7535], ["O", 0.3014, 0.5058, 0.7329], ["O", 0.3763, 0.7816, 0.515], ["O", 0.9143, 0.628, 0.543], ["O", 0.9364, 0.7651, 0.458], ["O", 0.9837, 0.7346, 0.6386], ["O", 0.0824, 0.0962, 0.8235], ["Al", 0.7656, 0.3432, 0.3153], ["Al", 0.7142, 0.0287, 0.5967], ["Al", 0.013, 0.2264, 0.6348], ["O", 0.2656, 0.9255, 0.6681], ["O", 0.7007, 0.6157, 0.5086], ["O", 0.4511, 0.8865, 0.7155], ["O", 0.6346, 0.1501, 0.4536], ["Al", 0.319, 0.7341, 0.4522], ["O", 0.6166, 0.2449, 0.6525], ["O", 0.4013, 0.0407, 0.5029], ["O", 0.1469, 0.5735, 0.5598], ["O", 0.2331, 0.7856, 0.3885], ["O", 0.353, 0.748, 0.6212], ["Hf", 0.5308, 0.5081, 0.5483], ["O", 0.2296, 0.165, 0.5041], ["O", 0.178, 0.8207, 0.5627], ["Al", 0.3176, 0.106, 0.4674], ["Al", 0.8701, 0.9356, 0.3592], ["Al", 0.5906, 0.1441, 0.5159], ["O", 0.8171, 0.6308, 0.7482], ["O", 0.1188, 0.3319, 0.3612], ["O", 0.6133, 0.7545, 0.6844], ["Al", 0.9135, 0.6627, 0.8611], ["O", 0.8676, 0.4695, 0.4652], ["O", 0.7479, 0.9021, 0.4722], ["O", 0.98, 0.9581, 0.5221], ["O", 0.7529, 0.9928, 0.3692], ["O", 0.1795, 0.5862, 0.3117], ["Al", 0.8014, 0.6292, 0.3724], ["O", 0.574, 0.804, 0.769], ["O", 0.3, 0.4518, 0.5452], ["O", 0.1161, 0.7787, 0.7435], ["O", 0.6543, 0.0493, 0.5402], ["Al", 0.4639, 0.2091, 0.787], ["Al", 0.0513, 0.415, 0.3267], ["O", 0.1709, 0.9665, 0.4412], ["O", 0.0191, 0.5338, 0.7676], ["O", 0.4114, 0.4384, 0.3822], ["O", 0.4282, 1.0, 0.5964], ["O", 0.6919, 0.5221, 0.4183], ["Al", 0.1465, 0.8756, 0.6197], ["O", 0.2931, 0.7782, 0.8073], ["Hf", 0.955, 0.6338, 0.7086], ["O", 0.5493, 0.2081, 0.8381], ["O", 0.3718, 0.0365, 0.7635], ["Al", 0.4282, 0.9112, 0.7788], ["O", 0.6102, 0.2075, 0.2825], ["O", 0.605, 0.9705, 0.6469], ["O", 0.1039, 0.2088, 0.5854], ["Hf", 0.3597, 0.6454, 0.5678], ["O", 0.998, 0.4817, 0.3755], ["O", 0.4523, 0.2377, 0.4306], ["O", 0.7792, 0.9193, 0.5886], ["O", 0.402, 0.8804, 0.3051], ["Hf", 0.5045, 0.616, 0.7465], ["O", 0.136, 0.4076, 0.6385], ["O", 0.4816, 0.8735, 0.4221], ["O", 0.3959, 0.3119, 0.5744], ["O", 0.5627, 0.5488, 0.7985], ["O", 0.1755, 0.318, 0.4473], ["Al", 0.4203, 0.9032, 0.6531], ["Al", 0.7142, 0.9472, 0.7989], ["O", 0.6003, 0.3442, 0.7517], ["Hf", 0.4567, 0.1871, 0.6057], ["O", 0.4412, 0.5418, 0.6186], ["O", 0.5513, 0.6966, 0.5445], ["Al", 0.2739, 0.3388, 0.4985], ["Al", 0.0806, 0.6651, 0.5309], ["O", 0.1291, 0.2135, 0.6791], ["Al", 0.8616, 0.2139, 0.7475], ["O", 0.7861, 0.5126, 0.8318], ["Al", 0.5961, 0.3762, 0.6893], ["Al", 0.9911, 0.9215, 0.7994], ["O", 0.0393, 0.9005, 0.2151], ["O", 0.8496, 0.7099, 0.9088], ["O", 0.0057, 0.9883, 0.3183], ["Al", 0.2567, 0.737, 0.2754], ["O", 0.9811, 0.6971, 0.3786], ["O", 0.8476, 0.188, 0.6191], ["Al", 0.349, 0.9041, 0.5446], ["O", 0.0387, 0.2812, 0.7617], ["Al", 0.4032, 0.8893, 0.3702], ["O", 0.7631, 0.0405, 0.7372], ["O", 0.8868, 0.2236, 0.4281], ["Al", 0.5694, 0.1982, 0.4057], ["O", 0.7824, 0.4814, 0.6678], ["O", 0.786, 0.0782, 0.8465], ["Al", 0.8494, 0.5798, 0.6059], ["Hf", 0.1111, 0.9354, 0.2795], ["O", 0.1, 0.9968, 0.7432], ["O", 0.2945, 0.5892, 0.4261], ["O", 0.0303, 0.8051, 0.8264], ["O", 0.8306, 0.8897, 0.8007], ["Hf", 0.7593, 0.8159, 0.5313], ["Hf", 0.2913, 0.3406, 0.628], ["Al", 0.0064, 0.9446, 0.4598], ["O", 0.3076, 0.0603, 0.2781], ["Al", 0.825, 0.5907, 0.4814], ["Al", 0.2709, 0.4442, 0.3994], ["O", 0.9054, 0.3207, 0.6958], ["O", 0.3369, 0.2547, 0.7768], ["Al", 0.0932, 0.6549, 0.3502], ["O", 0.4723, 0.0684, 0.3641], ["Al", 0.0314, 0.2156, 0.4116], ["O", 0.571, 0.5191, 0.6972], ["Al", 0.1179, 0.0824, 0.5555], ["O", 0.5907, 0.2697, 0.5513], ["O", 0.7841, 0.7631, 0.3579], ["O", 0.8034, 0.2843, 0.7899], ["O", 0.5839, 0.0054, 0.8078], ["O", 0.2021, 0.0423, 0.5988], ["Al", 0.799, 0.3183, 0.6467], ["Al", 0.0739, 0.5117, 0.6163], ["Al", 0.8924, 0.4373, 0.8257], ["O", 0.9043, 0.3425, 0.2928], ["O", 0.1231, 0.7675, 0.2961], ["O", 0.0238, 0.5928, 0.8552], ["O", 0.0929, 0.5857, 0.6737], ["Al", 0.5136, 0.426, 0.4243], ["O", 0.6948, 0.595, 0.6026], ["O", 0.7706, 0.5077, 0.3178], ["O", 0.7238, 0.3043, 0.3767], ["Al", 0.1222, 0.7108, 0.8048], ["H", 0.7763, 0.5544, 0.288], ["H", 0.3266, 0.7873, 0.1927], ["H", 0.6242, 0.2171, 0.2478], ["H", 0.9732, 0.9046, 0.1946], ["H", 0.8758, 0.1144, 0.8592], ["H", 0.1562, 0.1234, 0.846], ["H", 0.7944, 0.3428, 0.9054], ["H", 0.7605, 0.6963, 0.9031]]}, "definitions": "The barrier for holes is the channel's valence edge less the insulator's, and that for electrons is the insulator's conduction edge less the channel's. By our own rule, the glass's valence edge passes over one filled level for every 20 anions, which in oxides usually puts it 0.2 to 0.7 eV under the highest, and with nitrogen can put it further. Its conduction edge passes over up to as many empty levels that are spread over fewer than ten atoms.", "run_times": ["r²SCAN and HSE06 on the channel in our DFT code, 2 runs (3 to 12 atoms): 24 to 45 s each on 16 vCPUs (AMD EPYC, Intel Xeon).", "melt, quench and vibrations of the glass with PET-MAD, 6 runs (117 atoms): 940 to 1,363 s each on 4 vCPUs (Intel Xeon).", "r²SCAN relaxation of the glass in our DFT code, 6 runs (117 atoms): 84 to 136 s each on 16 vCPUs (AMD EPYC).", "levels of the glass in our DFT code, once with HSE06 and twice with dielectric-dependent PBE0, 6 runs (117 atoms): 218 to 411 s each on 16 vCPUs (AMD EPYC).", "melt and quench of the film with PET-MAD, 16 runs (155 atoms): 2,540 to 5,944 s each on 4 vCPUs (AMD EPYC).", "relaxation of the sheet on the film with PET-MAD and D3, 16 runs (191 atoms): 163 to 2,633 s each on 4 vCPUs (AMD EPYC, Intel Xeon).", "r²SCAN+rVV10 relaxation of the stack in our DFT code, 16 runs (191 atoms): 76 to 162 s each on 16 vCPUs (AMD EPYC, Intel Xeon)."]}